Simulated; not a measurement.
{"formula": "Co3O4", "space_group": "Fd-3m", "property": "the optical frequencies, with the atoms that move in each", "method": {"name": "lattice dynamics at Γ, starting from the crystal as relaxed in vdW-DF2", "program": "VASP 6.6.1", "run_in": "vdW-DF2", "as_run": ["VASP calculated the vibrations at Γ from displacements in vdW-DF2, for the relaxed crystal, in its magnetic order."], "in_general": "The harmonic frequencies at the zone centre of the primitive cell are calculated in the ground state's own method and magnetic order, for a metal or an insulator. They leave out the longitudinal shift, anharmonicity and the rest of the zone, so they can't show that a crystal is stable. Against 15 or more crystals' measurements, r²SCAN's and HSE06's highest frequency was typically 2 or 3% off, more if soft. Our DFT code gives the force constants, or VASP the forces on displaced atoms, from which our own scripts take them. The scripts impose the crystal's symmetry and the acoustic sum rule, and find the modes."}, "notes": ["VASP calculated the vibrations at Γ from displacements in vdW-DF2, for the relaxed crystal, in its magnetic order."], "values": {"lowest_optical_vibration_at_Γ_in_cm⁻¹": 179, "highest_vibration_at_Γ_without_the_longitudinal_shift_in_cm⁻¹": 602}, "structure": {"origin_choice": 2, "cell": {"a": 8.287}, "sites": [["Co", "8a", 0.125, 0.125, 0.125], ["Co", "16d", 0.5, 0.5, 0.5], ["O", "32e", 0.263, 0.263, 0.263]], "relaxed_in": "vdW-DF2", "starting_structure": "a measured one from the Crystallography Open Database"}, "notes_on_the_results": {"notes": ["Optical vibrations at Γ in cm⁻¹, each with the element that has the largest share of its kinetic energy: 179 (×3, 93% Co), 205 (×3, 90% Co), 221 (×3, 82% Co), 323 (×2, 99% Co), 354 (×3, 93% Co), 401 (×3, 100% O), 430 (×2, 100% O), 430 (100% Co), 460 (×3, 95% O), 463 (×3, 82% O), 486 (×2, 99% O), 501 (×3, 68% O), 540 (×3, 98% O), 564 (×3, 88% O), 597 (100% O), 602 (100% O). In a polar crystal these are the transverse frequencies.", "Each element's frequency in cm⁻¹, if one of its atoms moved in every primitive cell, all in step, with the other atoms held, as a root mean square over sites and directions: Co 297 and O 477. The root mean square of all the frequencies at Γ, with the three acoustic ones as zero, is 409 cm⁻¹."]}, "run_times": {"this_calculation": ["VASP, vdW-DF2 forces in one displaced cell for Γ phonons, 4 runs (14 atoms, 7×7×7 k-mesh, spin-polarised): 9.1 to 13 min each on 16 vCPUs (AMD EPYC), summing to 44 min."]}}